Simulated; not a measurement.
{"formula": "Ca4Bi2O9", "space_group": "P-3c1", "property": "vacancy", "of": {"defect": "Bi vacancy", "charge": 0}, "method": {"name": "r²SCAN supercell, relaxed in a fixed cell", "program": "dft", "known_error": "In 25 pure metals the vacancy's energy was 0.3 eV from the measured one on average and up to 1.1 eV off, and five vacancies other than O's in compounds with a gap were 0.2 to 1.1 eV too low; no alloy or metallic compound was checked, and of magnetic compounds only two oxides, whose O vacancies were 0.3 and 0.9 eV too high."}, "notes": ["It is in a supercell of 90 atoms that repeats every 10.0 Å.", "In the compound the chemical potential of Bi is at most its element's, and wherever it is lower, the vacancy costs less by as much.", "Only the neutral defect was calculated, though in a crystal with a gap a charged one may cost less.", "The values leave out spin–orbit coupling.", "The remaining notes are on the crystal's structure and ground state.", "The gap in r²SCAN is typically 20 to 30% too narrow, by our tests."], "values": {"formation_energy_with_its_atom_put_in_its_element_eV": 7.99, "the_same_with_no_atom_moved_eV": 11.26, "element_as": "rhombohedral Bi (space group R-3m)", "change_of_net_moment_muB": 1.0}, "structure": {"cell": {"a": 5.753, "c": 15.122}, "sites": [["Ca", "4d", "1/3", "2/3", 0.0227], ["Ca", "4d", "1/3", "2/3", 0.3075], ["Bi", "4c", 0, 0, 0.1451], ["O", "6f", 0.2689, 0, 0.25], ["O", "12g", 0.0387, 0.3432, 0.9125]], "relaxed_in": "r²SCAN", "starting_structure": "a calculated one from the Alexandria database"}, "ground_state": {"method": "r²SCAN", "program": "dft", "energy_above_hull_meV_per_atom": 7, "magnetic_order": "none"}, "notes_on_the_results": {"notes": ["Relaxing moves the nearest atoms: 6 O by between 1.14 Å inwards and 0.42 Å outwards. That counts only the distance from the site, and the whole move is up to 2.16 Å. The distances that shorten by 0.4 Å or more, to under 3.6 Å, are 2 O–O from 3.24 to 1.35 Å, 2 Ca–O from 5.20 to 3.40 Å, 1 Ca–O from 4.04 to 3.39 Å, 1 Ca–O from 5.23 to 3.50 Å, 2 Ca–O from 4.04 to 3.55 Å, 1 Bi–O from 3.99 to 3.50 Å and 3 more, which may include new bonds.", "The crystal's gap in r²SCAN is 2.09 eV, and the vacancy leaves 10.0 electrons in it, about 0.4 eV above the valence band, and 6.0 electrons in it, about 0.9 eV above the valence band, and 1.0 empty states in it, about 1.7 eV above the valence band. Further filled levels lie up to about 0.3 eV above the valence band.", "A learned potential (PET-OMat) gave DFT its first guess. It also pushed the atoms around this vacancy to look for other minima, and the lowest that it reached in that way led DFT to the form that counts. Such a search can miss a still lower one. Six further starting structures for DFT had a new bond between two of the vacancy's anions, or one anion moved into the empty site. Those gave no clearly lower form. Also relaxed: the same site from a starting structure with bonded anions, 0.31 eV higher (its largest move is O's 2.04 Å, its shortest new contact is O–O at 1.45 Å and its highest filled level lies about 1.3 eV above the valence band); the same site from a starting structure with an anion in the empty site, 0.68 eV higher (its largest move is O's 2.37 Å, its shortest new contact is O–O at 1.39 Å and its highest filled level lies about 1.5 eV above the valence band); the same site from a starting structure with bonded anions, 0.82 eV higher (its largest move is O's 1.35 Å, its shortest new contact is O–O at 1.33 Å and its highest filled level lies about 1.5 eV above the valence band); the same site from the undistorted crystal, 1.26 eV higher; the same site from a starting structure with bonded anions, 1.82 eV higher.", "The remaining notes are on the crystal's structure and ground state.", "The crystal lies 7 meV per atom above another structure of this formula, one built by analogy with a form of Ca₄Nb₂O₉, in space group P2_1/c."]}, "run_times": {"this_property": ["The learned potential PET-OMat, relaxations of a supercell with a vacancy (89 atoms, 1 defect position): 86 s on 16 vCPUs (AMD EPYC).", "r²SCAN relaxation in a fixed cell, 17 runs (2×2×2 k-mesh): from 48 s (89 atoms, 7 steps) to 4.4 min (89 atoms, spin-polarised, 15 steps) on 16 vCPUs (AMD EPYC), summing to 34 min.", "r²SCAN single point, 18 runs (89 atoms, spin-polarised): from 34 s to 1.9 min (both of those: 2×2×2 k-mesh) on 16 vCPUs (AMD EPYC), summing to 22 min.", "r²SCAN single point, 2 runs (30 atoms): 15 s (24 k-points) and 20 s (54 k-points) on 4 vCPUs (AMD EPYC).", "Together these used 15 vCPU-hours.", "Its runs, timed or not, include those on the perfect crystal, but not any shared ones behind its element's energy."]}}